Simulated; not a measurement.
{"formula": "PdAl2", "space_group": "Pnma", "property": "plasma frequency and Fermi velocity", "method": {"name": "r²SCAN", "program": "The DFT code and BoltzTraP2 26.3.1", "known_error": "In our tests on 28 metals, its plasma frequencies missed the measured ones by 13% in the median and were mostly too high, most of all in the magnets Fe and FeSn, at 1.7 and 2.6 times the measured."}, "notes": ["BoltzTraP2 interpolated the bands from 1332 irreducible k-points. The sums over the Fermi surface are at 300 K, without spin–orbit coupling. The plasma frequency is Drude's, unscreened. All electrons are taken to have one mean free path λ, which isn't calculated. Correlations that make electrons heavier are left out."], "caution": "The crystal's structure or ground state is in some doubt; see the notes after the results.", "values": {"plasma_frequency_eV": 3.95, "rms_fermi_velocity_1e5_m_per_s": 6.04, "resistivity_times_mean_free_path_1e-16_ohm_m2": 23.2, "lowest_plasma_frequency_eV": 3.73, "highest_plasma_frequency_eV": 4.07, "resistivity_times_mean_free_path_along_best_axis_1e-16_ohm_m2": 19.6, "resistivity_times_mean_free_path_along_worst_axis_1e-16_ohm_m2": 27.2}, "structure": {"cell": {"a": 5.316, "b": 4.173, "c": 8.088}, "sites": [["Pd", "4c", 0.2286, 0.25, 0.153], ["Al", "4c", 0.0802, 0.25, 0.8222], ["Al", "4c", 0.1682, 0.25, 0.4682]], "relaxed_in": "r²SCAN", "starting_structure": "a calculated one from the Alexandria database"}, "ground_state": {"method": "r²SCAN", "program": "dft", "energy_above_hull_meV_per_atom": 51, "magnetic_order": "none"}, "notes_on_the_results": {"notes": ["The plasma frequency is 4.07 eV along a, 4.04 along b and 3.73 along c, with a root mean square of 3.95. On their own k-mesh, these sums have 0.24 states per eV and atom at the Fermi level.", "The resistivity times λ is 19.6 × 10⁻¹⁶ Ω m² along a, 24.1 along b and 27.2 along c, with a harmonic mean of 23.2.", "The remaining notes are on the crystal's structure and ground state.", "Another structure of this formula, one from the Materials Project in space group Fm-3m, lies 12 meV per atom below the crystal."]}, "run_times": {"this_property": ["r²SCAN single point with band energies, 8 runs (12 atoms, 240 k-points): from 7 s (bands at 84 k-points) to 14 s (bands at 666 k-points) on 16 vCPUs, summing to 85 s.", "BoltzTraP2, band interpolation and Boltzmann transport, 4 runs (12 atoms, 8 bands): from 6 s (84 irreducible k-points) to 15 s (1,332 irreducible k-points) on 4 vCPUs (Intel Xeon), summing to 37 s.", "Together these used 25 vCPU-minutes."]}}